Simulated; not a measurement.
{"formula": "CaIrGaSn", "space_group": "C2/m", "property": "plasma frequency and Fermi velocity", "method": {"name": "r²SCAN", "program": "The DFT code and BoltzTraP2 26.3.1", "known_error": "In our tests on 28 metals, its plasma frequencies missed the measured ones by 13% in the median and were mostly too high, most of all in the magnets Fe and FeSn, at 1.7 and 2.6 times the measured."}, "notes": ["BoltzTraP2 interpolated the bands from 845 irreducible k-points. The sums over the Fermi surface are at 300 K, without spin–orbit coupling. The plasma frequency is Drude's, unscreened. All electrons are taken to have one mean free path λ, which isn't calculated. Correlations that make electrons heavier are left out."], "values": {"plasma_frequency_eV": 4.43, "rms_fermi_velocity_1e5_m_per_s": 6.2, "resistivity_times_mean_free_path_1e-16_ohm_m2": 16.2, "lowest_plasma_frequency_eV": 3.22, "highest_plasma_frequency_eV": 5.26, "resistivity_times_mean_free_path_along_best_axis_1e-16_ohm_m2": 11.7, "resistivity_times_mean_free_path_along_worst_axis_1e-16_ohm_m2": 26.9}, "structure": {"cell": {"a": 10.725, "b": 4.231, "c": 7.352, "beta": 90.58}, "sites": [["Ca", "4i", 0.0658, 0, 0.273], ["Ir", "4i", 0.2126, 0, 0.7395], ["Ga", "4i", 0.3377, 0, 0.4467], ["Sn", "4i", 0.3556, 0, 0.0498]], "relaxed_in": "r²SCAN", "starting_structure": "a calculated one from the Open Quantum Materials Database"}, "ground_state": {"method": "r²SCAN", "program": "dft", "energy_above_hull_meV_per_atom": 17, "magnetic_order": "none"}, "notes_on_the_results": {"notes": ["The plasma frequency is 5.26 eV along b, 4.56 along c and 3.22 along a, with a root mean square of 4.43. On their own k-mesh, these sums have 0.41 states per eV and atom at the Fermi level.", "The resistivity times λ is 11.7 × 10⁻¹⁶ Ω m² along b, 15.9 at 2° from the normal to the ab plane and 26.9 at 2° from a, with a harmonic mean of 16.2."]}, "run_times": {"this_property": ["r²SCAN single point with band energies, 5 runs (8 atoms, 288 k-points): from 12 s (bands at 148 k-points) to 32 s (bands at 320 k-points) on 16 vCPUs, summing to 1.7 min.", "BoltzTraP2, band interpolation and Boltzmann transport, 3 runs (8 atoms, 5 bands): from 7 s (845 irreducible k-points) to 9 s (353 irreducible k-points) on 4 vCPUs (Intel Xeon), summing to 24 s.", "Together these used 29 vCPU-minutes."]}}